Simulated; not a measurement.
{"series": "A metal's adatom takes a ligand from the terrace and desorbs (the metal and its face: Ta on Ta(110); the element that it takes: Br; the atoms of that element that it already has: 3; its other ligands, which are O atoms: 0)", "what_changes": "the atoms of that element on the cell's terrace", "about": "These values are gathered from the members' own records, and the series may have further members that aren't given here. A pair of members is compared in the methods that have both. The methods disagree on it if two put it in opposite orders, each by more than any stated margin, and it's otherwise too close to tell if one is within that margin. Signs are counted likewise. A percentage is null where the mean size is within the margin. Agreement between methods doesn't show that they're right.", "quantities": [{"quantity": "the reaction energy of the ligand's uptake, to the lowest adsorbed product found, in eV", "methods_and_checks": ["Plane-wave PAW DFT on slabs in the DFT code, with no zero-point terms. A learned potential proposed the structures, r²SCAN+rVV10 converged them, and any other method is a single point on those. This sort of step hasn't been checked against measurements. In a related check of 14 measured bonds of H, O, Cl and I atoms to metals, r²SCAN+rVV10 overbound by a mean 12% (28% in the four with a halogen), where RPBE erred by 5%. RPBE has no dispersion term, so can put a state that dispersion binds, as it does a large adsorbed molecule, far too high. The methods' agreement is therefore also counted without it."], "members": [{"member": "1", "note": "Its own record lists a doubt. One of its adsorbed product's ligands still sits in a hollow of the terrace.", "r²SCAN+rVV10": 0.4, "rev-vdW-DF2": 0.31, "RPBE": 0.38}, {"member": "4", "note": "Its own record lists a doubt. One of its adsorbed product's ligands still sits in a hollow of the terrace.", "r²SCAN+rVV10": 0.19, "rev-vdW-DF2": 0.22}]}, {"quantity": "the desorption energy of the lowest adsorbed product found, in eV", "methods_and_checks": ["Plane-wave PAW DFT on slabs in the DFT code, with no zero-point terms. A learned potential proposed the structures, r²SCAN+rVV10 converged them, and any other method is a single point on those. This sort of step hasn't been checked against measurements. In a related check of 14 measured bonds of H, O, Cl and I atoms to metals, r²SCAN+rVV10 overbound by a mean 12% (28% in the four with a halogen), where RPBE erred by 5%. RPBE has no dispersion term, so can put a state that dispersion binds, as it does a large adsorbed molecule, far too high. The methods' agreement is therefore also counted without it."], "members": [{"member": "1", "note": "Its own record lists a doubt. One of its adsorbed product's ligands still sits in a hollow of the terrace.", "r²SCAN+rVV10": 6.14, "rev-vdW-DF2": 5.46, "RPBE": 3.19}, {"member": "4", "note": "Its own record lists a doubt. One of its adsorbed product's ligands still sits in a hollow of the terrace.", "r²SCAN+rVV10": 5.56, "rev-vdW-DF2": 4.99}]}, {"quantity": "the reaction energy, to the product in the gas, in eV", "methods_and_checks": ["Plane-wave PAW DFT on slabs in the DFT code, with no zero-point terms. A learned potential proposed the structures, r²SCAN+rVV10 converged them, and any other method is a single point on those. This sort of step hasn't been checked against measurements. In a related check of 14 measured bonds of H, O, Cl and I atoms to metals, r²SCAN+rVV10 overbound by a mean 12% (28% in the four with a halogen), where RPBE erred by 5%. RPBE has no dispersion term, so can put a state that dispersion binds, as it does a large adsorbed molecule, far too high. The methods' agreement is therefore also counted without it."], "members": [{"member": "1", "note": "Its own record lists a doubt. One of its adsorbed product's ligands still sits in a hollow of the terrace.", "r²SCAN+rVV10": 6.54, "rev-vdW-DF2": 5.77, "RPBE": 3.57}, {"member": "4", "note": "Its own record lists a doubt. One of its adsorbed product's ligands still sits in a hollow of the terrace.", "r²SCAN+rVV10": 5.75, "rev-vdW-DF2": 5.21, "RPBE": 2.86}], "agreement": {"margin": 0.03, "all methods but RPBE": {"on_each_member's_sign": {"agree": 2, "disagree": 0}, "on_each_pair's_order": {"agree": 1, "disagree": 0}}, "all methods": {"on_each_member's_sign": {"agree": 2, "disagree": 0}, "on_each_pair's_order": {"agree": 1, "disagree": 0}}, "rev-vdW-DF2 against r²SCAN+rVV10": {"on_each_member's_sign": {"agree": 2, "disagree": 0}, "on_each_pair's_order": {"agree": 1, "disagree": 0}, "mean_difference": -0.655, "mean_absolute_difference_as_percent_of_the_mean_size": 10.7, "mean_absolute_difference_in_changes_between_members_as_percent_of_their_mean_size": 29.1}, "RPBE against r²SCAN+rVV10": {"on_each_member's_sign": {"agree": 2, "disagree": 0}, "on_each_pair's_order": {"agree": 1, "disagree": 0}, "mean_difference": -2.93, "mean_absolute_difference_as_percent_of_the_mean_size": 47.7, "mean_absolute_difference_in_changes_between_members_as_percent_of_their_mean_size": 10.1}}}]}